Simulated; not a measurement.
{"formula": "Co5MnSe8", "space_group": "F-43m", "property": "Bader charges", "method": {"name": "r²SCAN, with Bader's analysis of the density", "program": "our DFT code", "known_error": "In our tests on over 100 crystals, our DFT code's and VASP's mean charges of an element differed by 0.01 e in the median, and by about 0.3 e at most, in perchlorates, where our DFT code's match a calculation with all the electrons."}, "notes": ["Sites are numbered by element in the order of the structure's list, and are given only where an element's atoms differ by 0.05 e or more.", "A Bader charge is not an oxidation state: in a salt it's usually smaller, and in an alloy it also counts how the atoms share the space.", "Our own script averages the atoms' charges, and gives any maximum of the density on a bond between two like atoms of a non-metal or metalloid to those atoms.", "The remaining notes are on the crystal's structure and ground state.", "r²SCAN's large moments can open a gap in a chalcogenide or pnictide of Fe, Co or Ni that is really a metal, as FeSe is, though a real gap may also be over twice as wide.", "r²SCAN can choose the wrong magnetic order, or give one to a crystal that really has none."], "structure": {"cell": {"a": 10.084}, "sites": [["Co", "4a", 0, 0, 0], ["Co", "16e", 0.6252, 0.6252, 0.6252], ["Mn", "4c", 0.25, 0.25, 0.25], ["Se", "16e", 0.3896, 0.3896, 0.3896], ["Se", "16e", 0.8626, 0.8626, 0.8626]], "relaxed_in": "r²SCAN", "starting_structure": "a calculated one from the Alexandria database"}, "values": {"mean_charges_e": {"Co": 0.64, "Mn": 1.06, "Se": -0.53}, "charges_of_unlike_sites_e": {"Co1": 0.72, "Co2": 0.62}, "mean_basin_volumes_Å3": {"Co": 11.2, "Mn": 14.5, "Se": 23.2}}, "ground_state": {"method": "r²SCAN", "program": "our DFT code", "energy_above_hull_meV_per_atom": 18, "magnetic_order": "ferrimagnetic"}, "run_times": {"this_property": ["Our DFT code, r²SCAN single point with Bader charges (14 atoms, 6×6×6 k-mesh, spin-polarised): 75 s on 4 vCPUs (AMD EPYC)."]}}